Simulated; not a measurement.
{"formula": "Ca2CeNpN4", "space_group": "P2/m", "property": "a calculation that gave no result", "of": {"calculation": "relaxation and ground state"}, "method": {"name": "r²SCAN", "program": "dft"}, "structure": {"left_out_as_possibly_compressed": true, "relaxed_in": null, "starting_structure": "a calculated one from the Alexandria database"}, "notes_on_the_results": {"notes": ["The electrons settled in another state when the bands were calculated."]}, "run_times": {"relaxation_and_ground_state": ["The learned potential PET-OMat, first guess at the structure, which DFT may not use (8 atoms): 15 s on 4 vCPUs (AMD EPYC).", "r²SCAN single point, 2 runs (8 atoms): 34 s (80 k-points, spin-polarised) and 36 s (378 k-points, light settings) on 4 vCPUs (Intel Xeon).", "r²SCAN single point, 23 runs (spin-polarised): from 15 s (8 atoms, 378 k-points, light settings) to 18 min (32 atoms, 84 k-points) on 16 vCPUs, summing to 85 min.", "r²SCAN relaxation, 7 runs (spin-polarised): from 98 s (16 atoms, 64 k-points, 6 steps) to 14 min (16 atoms, 162 k-points, 6 steps) on 16 vCPUs, summing to 43 min.", "r²SCAN relaxation (32 atoms, 42 k-points, spin-polarised, 6 steps): 13 min on 32 vCPUs (Intel Xeon).", "r²SCAN single point with band energies, 5 runs (8 atoms, 686 k-points, bands at 298 k-points, spin-polarised): 69 s to 6.8 min each on 16 vCPUs (Intel Xeon), summing to 13 min.", "Together these used 45 vCPU-hours."]}}